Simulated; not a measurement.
{"formula": "AlGeO3", "space_group": "P-31m", "property": "effective masses", "method": {"name": "r²SCAN without spin–orbit coupling or phonons, as the bare bands' conductivity masses, averaged over each edge's carriers at 300 K", "program": "The DFT code and BoltzTraP2 26.3.1", "known_error": "In our tests against HSE06 with spin–orbit coupling, r²SCAN's mean masses were 8% off for the electrons of 12 semiconductors and 13% off for the holes of nine, which were mostly too light."}, "notes": ["A carrier's mass is the harmonic mean over directions.", "The distance to the next band is the least at one k-point, among the states within 0.1 eV of the edge.", "The remaining notes are on the crystal's structure and ground state.", "The gap in r²SCAN is typically 20 to 30% too narrow, by our tests."], "structure": {"cell": {"a": 4.822, "c": 5.785}, "sites": [["Al", "2c", "1/3", "2/3", 0], ["Ge", "2e", 0, 0, 0.2916], ["O", "6k", 0.3446, 0, 0.1798]], "relaxed_in": "r²SCAN", "starting_structure": "a calculated one from the Open Quantum Materials Database"}, "values": {"electron_mass_mₑ": 0.45, "electron_masses_by_direction_mₑ": {"in the ab plane": 0.51, "along c": 0.36}, "electron_density_of_states_mass_mₑ": 0.44, "effective_density_of_conduction_states_at_300_K_per_cm3": 7.4e+18, "conduction_bottom_at": "A", "distance_to_the_next_conduction_band_eV": 2.15, "hole_mass_mₑ": 0.78, "hole_masses_by_direction_mₑ": {"in the ab plane": 1.9, "along c": 0.36}, "hole_density_of_states_mass_mₑ": 1.0, "effective_density_of_valence_states_at_300_K_per_cm3": 2.6e+19, "valence_top_at": "A", "distance_to_the_next_valence_band_eV": 0.73}, "ground_state": {"method": "r²SCAN", "program": "dft", "energy_above_hull_meV_per_atom": 19, "magnetic_order": "none"}, "run_times": {"this_property": ["r²SCAN single point with band energies, 4 runs (10 atoms, 81 k-points): from 6 s (bands at 23 k-points) to 12 s (bands at 188 k-points) on 4 vCPUs (AMD EPYC), summing to 33 s.", "r²SCAN single point with band energies, 2 runs (10 atoms, 81 k-points, bands at 320 k-points): 6 s each on 16 vCPUs (AMD EPYC).", "BoltzTraP2, band interpolation and Boltzmann transport (10 atoms, 2 bands, 382 irreducible k-points): 24 s on 4 vCPUs (Intel Xeon).", "Together these used 7.0 vCPU-minutes."]}}